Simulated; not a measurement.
{"formula": "Y6C2Bi3", "space_group": "I4/mmm", "property": "relaxed structure and formation energy", "method": {"name": "r²SCAN+rVV10", "program": "our DFT code"}, "notes": ["A learned potential took the relaxation's first steps, and DFT finished it. No distortion of lower symmetry was looked for, except any that an order of spins or orbitals brings, so the crystal may be unstable against one.", "The values with spin–orbit coupling rest on a further run, with no atom moved. All the others leave it out. In our tests on six compounds, our DFT code and VASP differed by 0.01 eV per atom on average in the coupling's effect on the formation energy.", "The hull is built from a list of measured and predicted phases of these elements, in the same method. Most of those were relaxed by a learned potential and then loosely by DFT, which in a few left the potential's cell as it was.", "In our tests the cohesive energies of 22 transition metals missed by 0.4 eV per atom on average, and a compound carries its elements' errors in proportion.", "Without spin–orbit coupling, which lowers free atoms of Tl, Pb, Bi and Po, the cohesive energy is too high.", "The states at the Fermi level are averaged over about 0.1 eV.", "A label such as Y1 counts that element's sites, in the structure's order.", "Our list of phases has no other structure of this formula, so none was compared."], "values": {"formation_energy_eV_per_atom": -0.813, "energy_above_hull_meV_per_atom": 21, "cohesive_energy_eV_per_atom": 5.28, "band_gap_eV": 0.0, "states_at_fermi_level_per_eV_per_atom": 0.32, "unenhanced_sommerfeld_coefficient_mJ_per_K2_per_mol_of_atoms": 0.75, "density_g_per_cm3": 6.83, "volume_Å3_per_atom": 26.17, "magnetic_order": "none", "formation_energy_with_spin_orbit_eV_per_atom": -0.795, "band_gap_with_spin_orbit_eV": 0.0, "states_at_fermi_level_with_spin_orbit_per_eV_per_atom": 0.31, "dimensions_of_bonding": 3, "is_polar": false, "nearest_neighbours_Å": {"Y–C": 2.26, "Y–Bi": 3.21}, "neighbours": {"Y1": "1 C at 2.26 Å, 5 Bi (1 at 3.25 and 4 at 3.38 Å) and 4 Y at 3.59 Å", "Y2": "2 C at 2.42 Å (159° apart), 4 Bi (2 at 3.21 and 2 at 3.41 Å) and 6 Y (4 at 3.37 and 2 at 3.59 Å)", "C": "5 Y (1 at 2.26 and 4 at 2.42 Å) [CY₅ square pyramid]", "Bi1": "8 Y at 3.21 Å [distorted cube]", "Bi2": "9 Y (1 at 3.25, 4 at 3.38 and 4 at 3.41 Å)"}, "lowest_mixture_of_other_formulas": [{"formula": "Y3CBi", "space_group": "Cmmm", "share_of_atoms": 0.545, "formation_energy_eV_per_atom": -0.728, "structure_is_from": "OQMD"}, {"formula": "YBi", "space_group": "Fm-3m", "share_of_atoms": 0.327, "formation_energy_eV_per_atom": -1.141, "structure_is_from": "the Materials Project"}, {"formula": "Y3C4", "space_group": "P4/mnc", "share_of_atoms": 0.127, "formation_energy_eV_per_atom": -0.499, "structure_is_from": "the Materials Project"}], "energy_above_that_mixture_meV_per_atom": 21}, "structure": {"cell": {"a": 4.765, "c": 25.356}, "sites": [["Y", "4e", 0, 0, 0.3091], ["Y", "8g", 0, 0.5, 0.0848], ["C", "4e", 0, 0, 0.398], ["Bi", "2a", 0, 0, 0], ["Bi", "4e", 0, 0, 0.181]], "relaxed_in": "r²SCAN+rVV10", "before_relaxation": {"source": "a calculated one from the Alexandria database", "space_group": "I4/mmm", "cell": {"a": 4.801, "c": 25.611}, "sites": [["Y", "4e", 0, 0, 0.3093], ["Y", "8g", 0, 0.5, 0.0852], ["C", "4e", 0, 0, 0.3981], ["Bi", "2a", 0, 0, 0], ["Bi", "4e", 0, 0, 0.1812]]}}, "notes_on_the_results": {"notes": ["The formation energy is relative to hcp Y (ferromagnetic in r²SCAN+rVV10, unlike the real metal; the moments lower that metal by about 40 meV per Y atom), graphite and rhombohedral Bi.", "No lower state came from starting with parallel spins."], "on_the_method": {"known_error": "On compounds with a large volume per atom in our tests, it missed measured formation enthalpies by 0.06 eV per atom and volumes by 1.7% on average. Its competing phases and elements may have used any of our builds. Put on one zero, their energies agreed within 0.13 meV per atom in nine of ten, but about one magnetic run in fifty ended in another state."}}, "run_times": {"relaxation_and_ground_state": ["The learned potential PET-MAD, first guess at the structure, which DFT may not use (11 atoms): 13 s on 4 vCPUs (AMD EPYC).", "Our DFT code, r²SCAN+rVV10 single point, 5 runs (11 atoms): from 11 s (128 k-points, light settings) to 24 s (324 k-points) on 4 vCPUs (AMD EPYC), summing to 86 s.", "Our DFT code, r²SCAN+rVV10 relaxation (11 atoms, 128 k-points, 5 steps): 9 s on 16 vCPUs (AMD EPYC).", "Our DFT code, r²SCAN+rVV10 single point with band energies (11 atoms, 144 k-points, bands at 87 k-points): 11 s on 16 vCPUs (AMD EPYC).", "Our DFT code, r²SCAN+rVV10 single point with density of states (11 atoms, 72 k-points, 576-point k-mesh for the density of states): 9 s on 16 vCPUs (AMD EPYC).", "Our DFT code, r²SCAN+rVV10+SOC single point with density of states (11 atoms, 72 k-points, 576-point k-mesh for the density of states): 19 s on 16 vCPUs (AMD EPYC).", "Together these used 19 vCPU-minutes."]}}